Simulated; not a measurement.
{"formula": "Li2ScInCl6", "space_group": "R-3", "property": "orbital make-up of the electronic states", "method": {"name": "r²SCAN+rVV10, with Löwdin's projections of the states", "program": "our DFT code", "known_error": "In our tests on 61 crystals, our DFT code and VASP agreed within 0.05 eV on a centre and 1 point on a share nine times in ten, but another choice of orbitals often changes a share by 10 to 60% of itself, and typically moves a centre by 0.1 eV, or by 0.3 for an early metal's d and 0.7 for a metal's p."}, "notes": ["Our DFT code projects the states on free atoms' orbitals, made orthogonal by Löwdin's method, and our own script averages over energy, so counts and shares are approximate.", "A shell's centre is the mean energy of the middle 80% of its filled states, over all its element's atoms, and its marks are the means around their 10% and 90% points. Its count includes its share of the bonds, so a formally empty shell has one too.", "Energies are from the valence-band top, and states are counted down to −17 eV. A shell may have gaps between its marks, so its centre is a mean and needn't be a level. Weight in a distant band can pull a mark far out, and the centre too.", "The shares of the highest filled and the lowest empty state are means over any states that are degenerate with them. Those within 0.3 eV can differ, since a flatter band nearby can outweigh that state.", "The rest of the states lies in shells that aren't named, such as most elements' outer s, or in no orbital, as between the atoms. Most metals' empty p shells aren't projected on, so their neighbours' counts and shares take in part of that weight.", "The d shell of Sc is wide enough to take in part of the neighbours' states, so its weight in the filled states can be too high.", "These states are calculated without spin–orbit coupling, which would split In 5p.", "The remaining notes are on the crystal's structure and ground state.", "The gap of a halide in r²SCAN+rVV10 is typically 25 to 35% too narrow, by our tests."], "structure": {"cell": {"a": 6.329, "c": 22.279}, "sites": [["Li", "6c", 0, 0, 0.3295], ["Sc", "3a", 0, 0, 0], ["In", "3b", 0, 0, 0.5], ["Cl", "18f", -0.0017, 0.3243, 0.0628]], "relaxed_in": "r²SCAN+rVV10", "starting_structure": "a calculated one from the Alexandria database"}, "values": {"filled_shells": {"Sc 3d": {"electrons_per_atom": 1.5, "centre_eV": null, "lower_mark_eV": null, "upper_mark_eV": -2.0}, "In 5s": {"electrons_per_atom": 1.9, "centre_eV": -1.76, "lower_mark_eV": -4.4, "upper_mark_eV": -0.3}, "In 5p": {"electrons_per_atom": 0.6, "centre_eV": null, "lower_mark_eV": null, "upper_mark_eV": -2.1}, "Cl 3p": {"electrons_per_atom": 5.6, "centre_eV": -2.61, "lower_mark_eV": -3.9, "upper_mark_eV": -1.6}}, "shares_within_0.3_eV_of_the_valence_band_top_percent": {"In 5s": 53, "Cl 3p": 43, "Sc 3d": 2, "the rest": 2}, "shares_within_0.3_eV_of_the_conduction_band_bottom_percent": {"Sc 3d": 85, "Cl 3p": 7, "In 5p": 5, "the rest": 3}, "shares_of_the_highest_filled_state_percent": {"In 5s": 51, "Cl 3p": 47, "the rest": 2}, "shares_of_the_lowest_empty_state_percent": {"Sc 3d": 82, "In 5p": 9, "Cl 3p": 4, "the rest": 4}}, "ground_state": {"method": "r²SCAN+rVV10", "program": "our DFT code", "energy_above_hull_meV_per_atom": 24, "magnetic_order": "none"}, "notes_on_the_results": {"notes": ["Part of Sc 3d lies far down, among the s bands, which pull its lower mark down to −11.9 eV, and can pull its centre too, which comes out at −3.71 eV, so neither is given as a value.", "Part of In 5p lies far down, among the s bands, which pull its lower mark down to −14.8 eV, and can pull its centre too, which comes out at −5.51 eV, so neither is given as a value."]}, "run_times": {"this_property": ["Our DFT code, r²SCAN+rVV10 single point with density of states (10 atoms, 5×5×5 k-mesh, 11×11×11 k-mesh for the density of states): 23 s on 16 vCPUs (Intel Xeon)."]}}